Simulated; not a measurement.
{"formula": "BaNi2Bi2", "space_group": "C2/m", "property": "relaxed structure and formation energy", "method": {"name": "r²SCAN", "program": "dft", "known_error": "On compounds other than oxides and halides in our tests, it missed measured formation enthalpies by 0.06 eV per atom and volumes by 1.6% on average. Its competing phases and elements may have used any of our builds. Put on one zero, their energies agreed within 0.13 meV per atom in nine of ten, but about one magnetic run in fifty ended in another state."}, "notes": ["A learned potential took the relaxation's first steps, and DFT finished it. No distortion of lower symmetry was looked for, except any that an order of spins or orbitals brings, so the crystal may be unstable against one.", "The values with spin–orbit coupling rest on a further run, with no atom moved. All the others leave it out. In our tests on four compounds of Pb, formation energies lay 0.12 eV per atom below measured enthalpies on average without the coupling, and 0.03 below with it.", "The hull is built from a list of measured and predicted phases of these elements, in the same method. Most of those were relaxed by a learned potential and then loosely by DFT, which in a few left the potential's cell as it was.", "In our tests the cohesive energies of 22 transition metals missed by 0.4 eV per atom on average, and a compound carries its elements' errors in proportion.", "Without spin–orbit coupling, which lowers free atoms of Tl, Pb, Bi and Po, the cohesive energy is too high.", "The states at the Fermi level are averaged over about 0.1 eV.", "The formation energy is relative to bcc Ba, ferromagnetic fcc Ni and rhombohedral Bi."], "values": {"formation_energy_eV_per_atom": -0.377, "energy_above_hull_meV_per_atom": 104, "cohesive_energy_eV_per_atom": 3.56, "band_gap_eV": 0.0, "states_at_fermi_level_per_eV_per_atom": 0.73, "unenhanced_sommerfeld_coefficient_mJ_per_K2_per_mol_of_atoms": 1.72, "density_g_per_cm3": 9.05, "volume_Å3_per_atom": 24.68, "magnetic_order": "none", "formation_energy_with_spin_orbit_eV_per_atom": -0.344, "band_gap_with_spin_orbit_eV": 0.0, "states_at_fermi_level_with_spin_orbit_per_eV_per_atom": 0.74, "dimensions_of_bonding": 3, "is_polar": false, "nearest_neighbours_Å": {"Ni–Bi": 2.59, "Ba–Ni": 3.33}, "neighbours": {"Ba": "6 Ni (2 at 3.33 and 4 at 3.68 Å) and 8 Bi (4 at 3.61 and 4 at 3.86 Å) [2 more Bi at 4.01 Å]", "Ni": "4 Bi (1 at 2.59, 2 at 2.62 and 1 at 2.73 Å), 2 Ni at 2.68 Å and 3 Ba (1 at 3.33 and 2 at 3.68 Å)", "Bi": "4 Ni (1 at 2.59, 2 at 2.62 and 1 at 2.73 Å), 3 Bi (2 at 3.54 and 1 at 3.56 Å) and 4 Ba (2 at 3.61 and 2 at 3.86 Å) [1 more Ba at 4.01 Å]"}, "lowest_mixture_of_other_formulas": [{"formula": "BaBi2", "space_group": "P2_1/m", "share_of_atoms": 0.6, "formation_energy_eV_per_atom": -0.8, "structure_is_by_analogy": true}, {"formula": "Ni", "share_of_atoms": 0.4}], "energy_above_that_mixture_meV_per_atom": 104}, "structure": {"cell": {"a": 12.167, "b": 4.473, "c": 4.808, "beta": 109.42}, "sites": [["Ba", "2a", 0, 0, 0], ["Ni", "4i", 0.2467, 0, 0.8434], ["Bi", "4i", 0.3459, 0, 0.4107]], "relaxed_in": "r²SCAN", "before_relaxation": {"source": "a guess, made by putting other elements into another crystal's structure, and relaxing or resizing it with learned potentials", "space_group": "C2/m", "cell": {"a": 12.086, "b": 4.469, "c": 4.836, "beta": 109.41}, "sites": [["Ba", "2a", 0, 0, 0], ["Ni", "4i", 0.2477, 0, 0.846], ["Bi", "4i", 0.3447, 0, 0.4089]]}}, "notes_on_the_results": {"notes": ["Learned potentials relaxed some other structures of this formula and put them higher, and DFT didn't calculate them, so one may still be lower. The nearest are in space groups I4/mmm and P2_1/m, and are estimated to lie about 40 and 45 meV per atom higher.", "The relaxed crystal is itself among the listed phases, one built by analogy with a form of BaNi₂As₂.", "No lower state came from starting with parallel or opposed spins."]}, "run_times": {"relaxation_and_ground_state": ["The learned potential PET-OMat, first guess at the structure, which DFT may not use (5 atoms): 10 s on 4 vCPUs (AMD EPYC).", "r²SCAN single point, 8 runs (5 atoms): from 8 s (256 k-points, light settings) to 21 s (256 k-points, spin-polarised, light settings) on 4 vCPUs (AMD EPYC), summing to 1.9 min.", "r²SCAN single point, 4 runs (10 atoms, spin-polarised, light settings): from 7 s (128 k-points) to 13 s (144 k-points) on 16 vCPUs (AMD EPYC), summing to 37 s.", "r²SCAN relaxation (5 atoms, 320 k-points, 6 steps): 7 s on 16 vCPUs (AMD EPYC).", "r²SCAN single point with band energies (5 atoms, 360 k-points, bands at 432 k-points): 10 s on 16 vCPUs (AMD EPYC).", "r²SCAN single point with density of states (5 atoms, 147 k-points, 1,176-point k-mesh for the density of states): 18 s on 4 vCPUs (AMD EPYC).", "r²SCAN+SOC single point with density of states (5 atoms, 147 k-points, 1,176-point k-mesh for the density of states): 29 s on 16 vCPUs (AMD EPYC).", "Together these used 32 vCPU-minutes."]}}